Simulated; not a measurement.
{"formula": "Ho2ReO5", "space_group": "I4/m", "property": "refractive index and optical absorption", "method": {"name": "r²SCAN by independent particles, moved to HSE06's gap, without excitons, local fields, phonons or spin–orbit coupling", "program": "our DFT code", "known_error": "We have no test with 4f electrons held in the core, and in our tests on 54 other crystals with direct gaps over 1.2 eV, it missed the refractive index measured below the gap by 3% on average."}, "notes": ["If p, d or f levels of Re form a band edge, spin–orbit coupling mixes them, which can brighten a weak or forbidden transition, though not one that parity forbids, and can shrink the spread between polarisations. The 4f electrons of Ho are held in the core, so every transition from or to them is missing, and the real crystal can absorb light below these onsets.", "The onsets share the error of HSE06's gap. In our tests on six semiconductors with 4f electrons in the core, HSE06's gap was narrower than the measured one, mostly an edge of absorption, by 0.35 eV on average and by up to 0.6.", "Coordinates of k are in the reciprocal axes of the conventional cell.", "The remaining notes are on the crystal's structure and ground state.", "Ho is calculated as trivalent, with its 4f electrons held in the core, so their moment and levels are left out. Its PAW file is pslibrary's, regenerated with an added f projector that was set by agreement with VASP.", "The gap in r²SCAN is typically 20 to 30% too narrow, by our tests.", "With spin–orbit coupling a gap in r²SCAN is usually too narrow, so it needn't be nearer the real one than the gap without.", "The ground state's values with spin–orbit coupling are our DFT code's without it, plus the changes that VASP finds in r²SCAN, since our DFT code can't add it with our PAW files that hold 4f electrons in the core."], "caution": "Some of these results are doubtful; see the notes after them.", "structure": {"cell": {"a": 8.524, "c": 5.658}, "sites": [["Ho", "8h", 0.1021, 0.3223, 0], ["Re", "4e", 0, 0, 0.3049], ["O", "4d", 0, 0.5, 0.25], ["O", "16i", 0.0991, 0.8036, 0.2393]], "relaxed_in": "r²SCAN", "starting_structure": "a calculated one from the Open Quantum Materials Database"}, "values": {"refractive_index_at_long_wavelengths": 2.35, "electronic_permittivity": 5.54, "refractive_index_at_589_nm": 2.55, "refractive_index_at_589_nm_by_polarisation": {"across c": 2.47, "along c": 2.7}, "birefringence_at_long_wavelengths": 0.214, "birefringence_at_589_nm": 0.223, "abbe_number": null, "onset_of_direct_absorption_at_1_per_μm_eV": 2.04, "onset_above_band_gap_eV": 0.08, "onset_of_direct_absorption_at_10_per_μm_eV": 3.73, "direct_absorption_at_589_nm_per_μm": 1.7, "efficiency_of_an_ideal_solar_cell_0.5_μm_thick_by_direct_absorption_percent": 19.0}, "ground_state": {"method": "r²SCAN", "program": "our DFT code", "energy_above_hull_meV_per_atom": 19, "magnetic_order_without_4f_moments": "none"}, "notes_on_the_results": {"notes": ["Every transition is moved up by 0.65 eV, which makes the least direct gap 1.98 eV, as in HSE06. The band gap in HSE06 is 1.96 eV, and without phonons nothing is absorbed between the two.", "The transition across r²SCAN's least direct gap, at the zone-boundary point k = (0.5, 0.5, 0.5), is weak: its Kane energy 2|p|²/m is 0.04 eV, as a mean over polarisations (0.06 across c and 0.00 along c). That is summed over the 2 transitions within about 0.03 eV of the lowest. The first transition at that point whose mean Kane energy is 1 eV or more lies 1.77 eV higher.", "Some polarisation reaches 1 per μm at 2.02 eV, and at 2.21 eV all of them do, a spread of 0.19 eV. By axis, it is first reached at 2.02 eV across c and 2.21 eV along c.", "Up to 9 eV, the mean ε₂, smoothed by 0.1 eV, has peaks of 0.53 at 2.3 eV, 0.56 at 3.0 eV, 7.9 at 3.9 eV and 5.3 at 5.9 eV.", "Light of 589 nm lies above the direct gap, so the index there is the real part of a complex one, which we haven't tested and which can change fast with the wavelength. The mean index rises by 0.0383 from 656 to 486 nm, for an Abbe number of 40.5, which doesn't count, since the crystal absorbs at or near those wavelengths.", "Sunlight (AM1.5G) offers 15.4 mA/cm² above the band gap of 1.96 eV, of which a film 500 nm thick on a mirror, with no reflection at its front, absorbs 12.5. With only the radiative loss of a perfect absorber with that gap, a film's efficiency would be 19.0%.", "Spin–orbit coupling, which is left out, narrows the least direct gap by an estimated 0.12 eV, and may move the onsets by as much.", "The remaining notes are on the crystal's structure and ground state.", "Another structure of this formula, one built by analogy in space group P4/n, lies 10 meV per atom below the crystal.", "The ground state's band edges weren't searched for again with spin–orbit coupling, so its gap with that may be too wide."]}, "run_times": {"this_property": ["Our DFT code, HSE06 single point with band energies (16 atoms, 5×5×5 k-mesh, bands at 7 k-points): 8.5 min on 16 vCPUs (Intel Xeon).", "Our DFT code, r²SCAN single point with independent-particle optics (16 atoms, 96 k-points, 48-point k-mesh for the optics, 143 bands, k·p interpolation between the k-points): 52 s on 4 vCPUs (Intel Xeon).", "Our DFT code, r²SCAN single point with independent-particle optics (16 atoms, 96 k-points, 1 k-point for the optics, 51 empty bands): 16 s on 4 vCPUs (Intel Xeon).", "Together these used 2.3 vCPU-hours."]}}